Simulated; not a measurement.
{"formula": "Y2CoIrAl4", "space_group": "Amm2", "property": "optical response and colour of a metal", "method": {"name": "r²SCAN", "program": "dft", "known_error": "In our tests on 21 metals, its reflectance near 633 nm missed the measured one by 4 percentage points in the median, but by 19 to 28 in copper, TiN and AuAl₂, and in an earlier test by 38 in VN."}, "notes": ["The spectrum is that of independent particles, without local fields or spin–orbit coupling. The free electrons' damping isn't calculated, but taken as 0.1 eV. The transitions between bands are smeared by 0.1 eV, and their lifetimes, which would smooth peaks and dips, are left out.", "A reflectance is a flat surface's at normal incidence, and the colour is that of its mirror reflection in daylight. They and ε are means over polarisations. The film is free-standing and has that mean ε, and the sunlight is AM1.5G. The sphere is far smaller than the wavelength, and a value for a range is a mean over photon energy.", "The lowest plasmon is taken as the first energy at which ε₁ rises through zero with an ε₂ under 2, or under 5 if that zero is sharp. The strongest peak of energy loss can lie far higher. Over 8 eV ε₁ often grazes zero, so the plasmon can be many eV wide, and another zero could have counted. Its energy hasn't been tested against measurement.", "The remaining notes are on the crystal's structure and ground state.", "r²SCAN puts the magnetic metals Cr, Fe and Co too low in energy beside many of their compounds, so one that has been made can seem unstable, most of all where that element is among its competing phases."], "structure": {"cell": {"a": 7.063, "b": 4.081, "c": 10.21}, "sites": [["Y", "2a", 0, 0, 0], ["Y", "2b", 0.5, 0, 0.1218], ["Co", "2a", 0, 0, 0.273], ["Ir", "2b", 0.5, 0, 0.8427], ["Al", "4c", 0.1857, 0, 0.72], ["Al", "4c", 0.2966, 0, 0.3953]], "relaxed_in": "r²SCAN", "starting_structure": "a calculated one from the Open Quantum Materials Database"}, "values": {"unscreened_plasma_energy_of_free_electrons_eV": 3.65, "least_unscreened_plasma_energy_over_polarisations_eV": 3.07, "polarisation_of_plasmon_and_onset": "along b", "lowest_plasmon_eV": 15.42, "interband_onset_eV": null, "reflectance_percent": {"450 nm": 52, "550 nm": 51, "633 nm": 53, "650 nm": 54}, "permittivity_at_633_nm": {"ε1": -0.37, "ε2": 17}, "interband_ε2": {"0.5 eV": 53, "0.75 eV": 35, "1 eV": 28, "1.25 eV": 22, "1.5 eV": 20, "2 eV": 17, "3 eV": 12, "5 eV": 7.6}, "plasmonic_quality_−ε1/ε2_at_633_nm": 0.02, "colour_CIELAB": {"L*": 77, "a*": 1, "b*": 0, "C*": 1}, "sunlight_absorbed_by_an_opaque_piece_percent": 44, "daylight_through_a_10_nm_film_percent": 27, "width_of_hyperbolic_range_eV": 0.0, "absorption_of_a_small_sphere_in_water_um2_per_um3": {"400 to 700 nm": 17, "700 to 1350 nm": 6.1}, "mean_interband_ε2_from_800_to_2500_nm": 29}, "ground_state": {"method": "r²SCAN", "program": "dft", "energy_above_hull_meV_per_atom": 53, "magnetic_order": "none"}, "notes_on_the_results": {"notes": ["The free electrons' plasma energy is 3.65 eV (3.3 along a, 4.4 along b and 3.1 along c). The plasmon is given for light polarised along b, where the crystal conducts best. That polarisation's ε₁ first rises through zero at 3.68 eV, but with an ε₂ of 7.1 that is too damped to count as a plasmon. The lowest zero that is sharp, or has little loss, is the plasmon at 15.42 eV.", "For light polarised along b, the ε₂ of the transitions between bands is already over 1 at 0.3 eV, the lowest energy that is looked at, so no onset is given. A clear window, in which it stays under 1 just above the plasmon, is looked for only where the plasmon lies under 5 eV.", "At 633 nm, by axis, ε is −0.80 + 17i along a, −6.5 + 16i along b and 6.2 + 19i along c. Depending on the polarisation, it reflects 52% along a, 59% along b and 48% along c, a contrast of 11 points.", "The absorption of a small sphere of it in water has no strong, clear peak between 0.5 and 5 eV, but rises to 58 μm² per μm³ by 5 eV. The sphere's plasmon needs ε₁ near −3.5 and a small ε₂.", "From 3.66 eV to 6.02 eV, ε₁ is negative for one polarisation and positive for another, and that is the widest of several such stretches. But to count as hyperbolic it has to be larger in size than ε₂ in both, and no such range is 0.05 eV wide. Within that stretch it comes nearest at 4.11 eV, where ε is −1.4 + 7.5i along a, 1.3 + 7.1i along b and 0.16 + 9.0i along c."]}, "run_times": {"this_property": ["r²SCAN single point with independent-particle optics (8 atoms, 480 k-points, 240-point k-mesh for the optics, 100 bands, k·p interpolation between the k-points): 94 s on 4 vCPUs (AMD EPYC)."]}}